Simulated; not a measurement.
{"title": "A matched pair for the selective deposition of Mo: MoF₆, with pyridine as the inhibitor, on W(110) and on Si₃N₄", "precursor": "MoF₆ [molybdenum hexafluoride]", "inhibitor": "pyridine", "co-reactant": "H₂ [hydrogen]", "series": ["Selective deposition: each precursor, after pyridine, on two surfaces. The first is bare W(110), and the second is amorphous Si₃N₄ with 4.3 NH₂ and 4.3 NH per nm²", "Selective deposition: MoF₆ [molybdenum hexafluoride], after each inhibitor, on two surfaces. The first is bare W(110), and the second is amorphous Si₃N₄ with 4.3 NH₂ and 4.3 NH per nm²"], "method": "Plane-wave PAW DFT, on periodic slabs. Learned potentials quenched any glass and proposed the poses and paths, and r²SCAN+rVV10 refined the lowest, so it gives the structures, bond lengths and charges. The other functionals' energies are single points on those structures, with hybrids only where the slab has a gap. A lower pose or path may exist, and only a few sorts of first reaction were searched. On a layer those were up to three sorts at what is left of the surface, and one attack on the inhibitor.", "known_errors": "Such calculations failed our test of whether they predict a measured selectivity. A kinetic rule, which we fixed beforehand, turned their energies into a call of growth on one surface, on the other, or with no selectivity. It was right for 22 of 50 published cases (44%), where always saying “no selectivity” is right for 25. Of the 25 selective cases it got 6 and had 3 backwards, and it called 9 of the other 25 selective. Where all the functionals agreed it was right for 19 of 38. On 24 further cases it got 11, as does that same guess. This tests the slabs, the energies and that rule together, and says nothing of any one energy's accuracy. The simpler comparisons of rates that are given here weren't tested themselves, and neither they nor the methods' agreement should be read as a forecast of whether or where a film grows. Each surface is one small, ideal patch, which is taken to stay as it is. A rate is that of the most reactive site that was found, however scarce, so a face with few such sites can seem as reactive as one with many. Steps, grain boundaries, dirt, later reactions, the precursor's decomposition in the gas and the growth of nuclei are left out, so a ratio of first steps' rates isn't a film's selectivity. This method's transition states missed our check against measurements: r²SCAN+rVV10 put 18 of 19, mostly of small molecules on silicon and metals, lower against the gas than experiments do, and was off by 0.38 eV on average (76% of their mean size, or 3.7 decades in a rate at 250 °C), and rev-vdW-DF2 by 0.30 eV (59%). A second check judged r²SCAN+rVV10's mean errors by pass marks that we fixed beforehand. Its measurements are mostly of small molecules, and its desorptions mostly of weakly bound ones, near 200 K. The 55 free-energy barriers to desorption from metals were 22% off, mostly too high, which passes, but is no better than guessing one value for all (rev-vdW-DF2 was 30% off, mostly too low, and misses). Without Au and Ag r²SCAN+rVV10's error is 32%, which would miss. The 31 on bare oxides and graphite were 18% off, which passes (rev-vdW-DF2 was 29% off, and misses). The 20 prefactors of desorption were 1.5 decades off, mostly too high, which only just passes, but is no better than guessing one value for all. The 16 free-energy barriers to a first reaction on metals were 26% off, mostly too low, which misses (rev-vdW-DF2 was 26% off, mostly too low, and misses). The 14 free-energy barriers to a layer's decomposition on metals were 51% off, mostly too high, which misses, and is no better than guessing one value for all (rev-vdW-DF2 was 50% off, and misses). The worst was four times too high, in a perfect layer that left its fragments no free site, and 3 more layers gave no value. The 10 chances that a precursor reacts at a collision were 4.2 decades off, too high in 8, which misses, and is no better than guessing one value for all (rev-vdW-DF2 was 4.0 decades off, too high in 8, and misses). About half of those references are our estimates from the dose that saturates a face, whereas the calculation is for its best site. The 12 chances that H₂ or CH₄ reacts at a collision with a metal were 1.6 decades off, too high in 12, which passes (rev-vdW-DF2 was 1.0 decades off, too high in 10, and passes). The 43 full layers' densities were 27% off, which misses. On metals the outcome was right for 42 of 43 molecules that react on heating, and 18 of 27 that leave whole, which misses. Another 5 of its slowest cases hadn't ended. No rate was checked for a precursor of Mo, Ru or Hf, on a native oxide, or for any precursor on a layer. The Si₃N₄ slab isn't in its lowest form. The values here count from the slab as it was prepared, unless they say otherwise.", "definitions": "Energies are electronic ones, in eV, with no zero-point term. A binding energy, a top and a reaction energy count from the surface and the molecule apart, and are negative where they lie lower. A reaction's top is its highest saddle, or what stands in for one, and its products may lie higher still. Its barrier is that top above the whole molecule's bound state, as it's given. No barrier was searched between that state and the gas or a path's start, so the desorption barrier is taken as the binding's size. A reaction's values are those of the site where its path was followed, and its product may lie lower at another. A table of the fastest reaction's rates takes each method's own fastest at each temperature. But on a layer each reaction's way in from the gas was followed too, and gives the top where it's the harder step. A layer's loss counts from the intact layer, with any co-reactant apart. It's that of one of the better-held molecules, so a weaker one may go sooner, and the last ones later. A method that has no value for it is given r²SCAN+rVV10's in the fates. Those and the uptakes are a freshly dosed layer's, before any co-reactant. A star marks what is bound to the surface, and ·H a molecule or ligand that has taken up a hydrogen.", "rates": {"about": "Rates are by transition-state theory, from each named method's energies on r²SCAN+rVV10's structures, with a value for each temperature. The spread is the range of the methods' logarithms. rev-vdW-DF2 and optB88-vdW are close kin, so their agreement shows little. Gases are ideal, with their translation, rigid rotation, symmetry number and spin. Calculated vibrations are r²SCAN+rVV10's harmonic ones, of the whole molecule and of the surface's light atoms that it engages. A small imaginary one counts as real, and any under 50 cm⁻¹ is raised to that. Estimated vibrations come from a rule of ours, which turns a gas's rigid motions into soft vibrations and is fitted to calculated ones, so their prefactors are only typical ones. On 919 calculated states, most of them outside that fit, it misses the free energy's thermal part by 12% on average (about 13-fold in a rate at 280 °C), and by far more with bulky ligands, so it's shifted to match a like calculated state where there is one. Every site is taken to cover 0.2 nm², to match the calculated one, to ignore its neighbours and to trap each molecule that strikes it while it's empty. Desorption follows from that by detailed balance. “At once” marks a constant over kT/h, about 10¹³ s⁻¹, where this theory fails and no spread is given. A reaction's rate is how fast an unreacted site is converted for good, if that were its only reaction. A product can fall back until its by-product leaves, or until a further step uses it up, which is assumed to take a second. Only the time that a site spends unreacted is counted, so a rate can exceed that step's. A layer's group that leaves as a molecule counts as lost only once it's in the gas. An H atom that splits off an arriving molecule on a metal is assumed not to return. The rate includes the wait for a molecule, so it can't exceed the collisions, and methods that all reach that limit may still differ on the barrier. Tunnelling, other conformers and a weakly bound molecule's free gliding are left out, so the spread isn't the whole error. These are single steps on an ideal face, and not rates of growth.", "celsius": [250, 400, 550], "pressures_Pa": {"precursor": 10, "inhibitor": 100, "co-reactant": 100}}, "surfaces": {"W(110)": {"is": "bare W(110)", "work_function_eV": {"r²SCAN+rVV10": 4.99}}, "Si₃N₄": {"is": "amorphous Si₃N₄ with 4.3 NH₂ and 4.3 NH per nm²", "note": "This is one patch of 1.2 nm² of one glass, whose sites differ from each other and from other patches'. Its top has tetrahedra that share an edge, which may be unusually reactive.", "slab's_band_edges_from_the_vacuum_eV": {"r²SCAN+rVV10": {"highest_filled": -4.53, "lowest_empty": -0.76}, "HSE06-D3(BJ)": {"highest_filled": -5.15, "lowest_empty": -0.75}}}}, "precursor_on_the_clean_surfaces": {"W(110)": {"cell": "1.13 nm², 64 atoms before the gas, 3×3 k-points and 570 eV", "whole_molecule": {"held_by": "4 bonds between its F and the face's W and 2 bonds between its Mo and the face's W", "shortest_distances_Å": {"its F to the face's W": 2.05, "its Mo to the face's W": 3.19}, "its_most_stretched_bond": "Mo–F, by 15%", "bader_charge_of_the_bound_molecule_e": -1.7, "binding_energy_eV": {"r²SCAN+rVV10": -3.48, "rev-vdW-DF2": -2.59, "optB88-vdW": -2.76, "spread": "0.89 eV (26%)"}, "vibrations": "calculated", "desorption": {"log10_prefactor_per_second_at_400_C": 16.0, "log10_rate_constant_per_second": {"r²SCAN+rVV10": [-16.4, -9.1, -4.5], "rev-vdW-DF2": [-7.8, -2.4, 0.9], "optB88-vdW": [-9.4, -3.7, -0.1], "spread": [8.6, 6.7, 5.4]}}}, "fastest_reaction_by_r²SCAN+rVV10_at_400_C": {"equation": "MoF₆ → MoF₄* + F* + F*, in which further bonds part too", "doubts": ["Some of these results are doubtful; see the notes after them."], "sort": "scission of its Mo–F bond", "lengths_at_its_top_Å": {"Mo–F, parting": 2.26}, "bader_charge_of_the_gas's_atoms_at_its_end_e": -3.01, "reaction_energy_eV": {"r²SCAN+rVV10": -5.88, "rev-vdW-DF2": -4.99, "optB88-vdW": -5.07, "spread": "0.89 eV (15%)"}, "vibrations": "calculated and estimated", "log10_prefactor_per_second_at_400_C": 12.7, "notes_on_the_results": {"doubts": ["One of its bonds parts where no saddle was located, so its saddle is that of another stage.", "Its saddle is very loose, or another motion's.", "Bonds other than its own changed too, and the energies include that.", "Its reaction energy is that of a lower form of the product, to which no way was calculated."]}}, "other_reactions": [{"equation": "MoF₆ → MoF₄* + F* + F*", "doubts": ["Some of these results are doubtful; see the notes after them."], "r²SCAN+rVV10": {"reaction_energy_eV": -5.97}, "notes_on_the_results": {"doubts": ["No path was found.", "Its reaction energy is that of a lower form of the product, to which no way was calculated."]}}]}, "Si₃N₄": {"cell": "1.16 nm², 105 atoms before the gas, 1×1 k-points and 570 eV", "whole_molecule": {"held_by": "1 bond between its Mo and the face's N and 4 hydrogen bonds between its F and the face's H", "shortest_distances_Å": {"its Mo to the face's N": 2.32, "its F to the face's H": 2.12}, "bader_charge_of_the_bound_molecule_e": -0.38, "binding_energy_eV": {"r²SCAN+rVV10": -1.23, "rev-vdW-DF2": -0.95, "optB88-vdW": -1.14, "HSE06-D3(BJ)": -1.15, "spread": "0.28 eV (23%)"}, "vibrations": "calculated", "desorption": {"log10_prefactor_per_second_at_400_C": 17.3, "log10_rate_constant_per_second": {"r²SCAN+rVV10": [7.0, 9.3, 10.8], "rev-vdW-DF2": [9.7, 11.4, 12.5], "optB88-vdW": [7.9, 10.0, 11.3], "HSE06-D3(BJ)": [7.8, 9.9, 11.3], "spread": [2.7, 2.1, 1.7]}}}, "fastest_reaction_by_r²SCAN+rVV10_at_400_C": {"equation": "N–H* + MoF₆ → N–MoF₅* + HF", "doubts": ["Some of these results are doubtful; see the notes after them."], "sort": "exchange of its F with the face's N–H", "lengths_at_its_top_Å": {"N–H, parting": 1.43, "Mo–F, parting": 1.9, "Mo–N, forming": 2.2}, "reaction_energy_with_the_by_product_in_the_gas_eV": {"r²SCAN+rVV10": -0.37, "rev-vdW-DF2": -0.33, "optB88-vdW": -0.47, "HSE06-D3(BJ)": -0.64, "spread": "0.31 eV (84%)"}, "desorption_barrier_of_the_by_product_eV": {"r²SCAN+rVV10": 0.44, "rev-vdW-DF2": 0.39, "optB88-vdW": 0.44, "HSE06-D3(BJ)": 0.35, "spread": "0.09 eV (20%)"}, "vibrations": "calculated", "log10_prefactor_per_second_at_400_C": 12.1, "notes_on_the_results": {"doubts": ["Another proposed path, which might be lower, came to nothing in DFT."]}}, "other_reactions": [{"equation": "MoF₆ → MoF₅* + F*, opening one of the face's Si–N bonds", "r²SCAN+rVV10": {"reaction_energy_eV": -1.85}, "notes_on_the_results": {"doubts": ["At 400 °C its product mostly falls back."]}}]}}, "inhibitor_on_the_clean_surfaces": {"W(110)": {"cell": "1.13 nm², 64 atoms before the gas, 3×3 k-points and 510 eV", "whole_molecule": {"held_by": "1 bond between its N and the face's W and 9 bonds between its C and the face's W", "shortest_distances_Å": {"its N to the face's W": 2.08, "its C to the face's W": 2.19}, "its_most_stretched_bond": "N–C, by 6%", "bader_charge_of_the_bound_molecule_e": -1.25, "binding_energy_eV": {"r²SCAN+rVV10": -3.34, "rev-vdW-DF2": -2.88, "optB88-vdW": -2.62, "spread": "0.72 eV (22%)"}, "vibrations": "calculated", "desorption": {"log10_prefactor_per_second_at_400_C": 18.1, "log10_rate_constant_per_second": {"r²SCAN+rVV10": [-13.9, -6.7, -2.2], "rev-vdW-DF2": [-9.5, -3.3, 0.6], "optB88-vdW": [-6.9, -1.3, 2.2], "spread": [7.0, 5.4, 4.4]}}}, "fastest_reaction_by_r²SCAN+rVV10_at_400_C": {"equation": "pyridine → C₅H₄N* + H*, by C–H scission", "doubts": ["Some of these results are doubtful; see the notes after them."], "sort": "scission of one of its C–H bonds", "lengths_at_its_top_Å": {"C–H, parting": 1.65}, "bader_charge_of_the_gas's_atoms_at_its_end_e": -1.91, "reaction_energy_eV": {"r²SCAN+rVV10": -3.61, "rev-vdW-DF2": -3.11, "optB88-vdW": -2.83, "spread": "0.78 eV (22%)"}, "vibrations": "calculated", "log10_prefactor_per_second_at_400_C": 13.6, "notes_on_the_results": {"doubts": ["By r²SCAN+rVV10 at 400 °C its H could return within a second, so its rate holds only if that H is carried off."]}}}, "Si₃N₄": {"cell": "1.16 nm², 105 atoms before the gas, 1×1 k-points and 510 eV", "whole_molecule": {"held_by": "1 bond between its N and the face's Si", "shortest_distances_Å": {"its N to the face's Si": 2.22}, "bader_charge_of_the_bound_molecule_e": 0.0, "binding_energy_eV": {"r²SCAN+rVV10": -0.68, "rev-vdW-DF2": -0.63, "optB88-vdW": -0.75, "HSE06-D3(BJ)": -0.72, "ωB97M-V": -0.72, "spread": "0.12 eV (18%)"}, "vibrations": "calculated", "desorption": {"log10_prefactor_per_second_at_400_C": 16.7, "log10_rate_constant_per_second": {"r²SCAN+rVV10": [11.6, 12.8, "at once"], "rev-vdW-DF2": [12.1, "at once", "at once"], "optB88-vdW": [10.9, 12.2, 13.0], "HSE06-D3(BJ)": [11.2, 12.5, "at once"], "ωB97M-V": [11.2, 12.5, 13.2], "spread": [1.2, null, null]}}}, "reactions": "None was found, of the sorts that are searched."}}, "inhibitor_layers": {"W(110)": {"form": "a layer of C₅H₄N from pyridine, held by N–W and C–W bonds (pyridine → C₅H₄N* + ½ H₂)", "molecules_in_the_cell": 7, "molecules_per_nm2": 4.7, "height_Å": 5.1, "bonds_to_the_face": {"N–W": {"for_each_molecule": 1.6, "mean_Å": 2.21}, "C–W": {"for_each_molecule": 2.1, "mean_Å": 2.31}}, "share_of_the_face_hidden_from_above": 0.95, "widest_opening_from_above_Å": 1.1, "widest_opening_with_one_missing_Å": 2.1, "energy_of_adding_the_first_eV": {"r²SCAN+rVV10": -2.52, "rev-vdW-DF2": -2.24, "optB88-vdW": -2.05, "spread": "0.47 eV (19%)"}, "loss_by_H₂": {"equation": "C₅H₄N* + H₂ → pyridine + H*", "doubts": ["Some of these results are doubtful; see the notes after them."], "reaction_energy_with_the_by_product_in_the_gas_eV": {"r²SCAN+rVV10": 0.58, "rev-vdW-DF2": 0.52, "optB88-vdW": 0.58, "spread": "0.06 eV (10%)"}, "vibrations": "calculated", "notes_on_the_results": {"doubts": ["Its saddle is very loose, or another motion's.", "The layer is crowded, in that its weakest molecule gains 1.6 eV less than a lone one in r²SCAN+rVV10. Any one molecule's loss can relieve that, so a fast loss may only thin the layer."]}}}, "Si₃N₄": {"no_layer": "No layer was built, since by r²SCAN+rVV10 the whole molecule leaves within a second even at 100 °C, and no reaction that was found would leave a lasting product within an hour at 1 kPa and up to 400 °C."}}, "precursor_on_a_layer_with_one_molecule_missing": {"W(110)": {"cell": "1.48 nm², with 144 atoms in the slab and its layer, 2×2 k-points and a cutoff of 570 eV", "doubts": ["Some of these results are doubtful; see the notes after them."], "not_searched": ["No further reaction was searched, since in the learned potential the precursor reacts freely with the face itself."], "whole_molecule": {"held_by": "the charge that it has traded with the surface, with no bond or hydrogen bond, going by distances", "shortest_distances_Å": {"its F to an inhibitor's H": 2.19}, "height_of_its_Mo_above_the_undisturbed_layer's_highest_heavy_atom_Å": 1.4, "bader_charge_of_the_bound_molecule_e": -0.95, "binding_energy_eV": {"r²SCAN+rVV10": -1.97, "rev-vdW-DF2": -1.6, "optB88-vdW": -1.87, "spread": "0.37 eV (19%)"}, "vibrations": "estimated", "desorption": {"log10_prefactor_per_second_at_400_C": 15.3, "log10_rate_constant_per_second": {"r²SCAN+rVV10": [-2.3, 1.6, 4.1], "rev-vdW-DF2": [1.2, 4.4, 6.4], "optB88-vdW": [-1.3, 2.4, 4.8], "spread": [3.5, 2.8, 2.3]}}}, "notes_on_the_results": {"doubts": ["The bound precursor is partly or wholly an ion, with no bond to the face or the layer. Such ions repel, so this binding holds only for about one to a cell, and doesn't show that they would fill the sites. No hybrid checked that transfer of charge, which semilocal functionals tend to overstate.", "The search took the layer to a lower form. Relaxed alone in r²SCAN+rVV10, it lies 0.38 eV lower for the bound precursor, and that energy counts from it. No barrier to the layer's change was calculated."]}}}, "comparison": {"about": "These are calculated steps on ideal slabs, and no forecast of whether or where a film grows, even where the methods agree. A rule that we built on such steps called 22 of 50 published cases of selective deposition rightly (44%), where always saying “no selectivity” gets 25. What follows comes from the same states as the rates above. The precursor's uptake is how often an empty site gains it for at least a second. Where the bound molecule stays that long, every collision is assumed to count, less any that a calculated saddle before that state turns back. Otherwise it's the collisions times the chance of its likeliest reaction that leaves its central atom there. It has a range where a product can fall back or carry that atom off, or where the whole molecule, if it ignored its neighbours, would fill most sites but leaves within a second, as the further step that uses that state up takes a second or no time. Where r²SCAN+rVV10 has a by-product leave within that second, its calculated exit is the further step, and gives no range. By our own criterion the inhibitor stays where a lone molecule takes the layer's form within 100 s at 100 Pa, and then can't return to the gas within a second. A form that loses an H to a metal, or an acidic one to a bare metallic nitride's N or a metal's adsorbed O (whose hop to the metal is assumed), stays instead unless it's over 0.2 eV uphill in free energy, with that H adsorbed or gone as H₂ at 0.1 Pa, and always where we lack the H's energy. The layer is then taken to be complete, unless heat removes one of its molecules, or takes one over the top of a scission on a metal (other than a β hydrogen's), within a second, which may only thin it, and the precursor then has no rate. Nor has it where a form that wouldn't last crosses such a top, or loses one of two fragments other than H, sooner than it returns to the gas. Otherwise, where no form stays the surface is taken to be clean, though a few molecules may still break there, and where only another form does, whose layer wasn't calculated, the precursor has no rate. A layer is full by our own cut-off on what a further molecule gains, and a missing molecule's site is as it was before the inhibitor came. Further bonds, cross-links and reactions of a molecule's leftover ligands are left out, and only a few sorts of loss were searched. A form that has given off a by-product is assumed not to return, though on a hydroxylated oxide it might, by taking a neighbouring OH's proton.", "the_inhibitor's_fate": {"W(110)": {"note": "These leave out its decomposition, which has no calculated rate.", "r²SCAN+rVV10": ["stays unless it decomposes", "stays unless it decomposes", "stays but may not fill its layer"], "rev-vdW-DF2": ["stays unless it decomposes", "stays unless it decomposes", "stays but may not fill its layer"], "optB88-vdW": ["stays unless it decomposes", "stays unless it decomposes", "stays unless it decomposes"]}, "Si₃N₄": {"r²SCAN+rVV10": ["doesn't stay", "doesn't stay", "doesn't stay"], "rev-vdW-DF2": ["doesn't stay", "doesn't stay", "doesn't stay"], "optB88-vdW": ["doesn't stay", "doesn't stay", "doesn't stay"], "HSE06-D3(BJ)": ["doesn't stay", "doesn't stay", "doesn't stay"], "ωB97M-V": ["doesn't stay", "doesn't stay", "doesn't stay"]}}, "log10_of_the_precursor's_uptake_on_W(110)_over_that_on_Si₃N₄": {"without the inhibitor": {"r²SCAN+rVV10": [0.2, 1.0, 1.7], "rev-vdW-DF2": [2.2, 2.9, 3.3], "optB88-vdW": [0.5, 1.8, "1.4 to 2.4"], "spread": [2.0, 1.9, 1.9]}}, "at_400_C": {"the inhibitor": "By r²SCAN+rVV10, on W(110) the inhibitor stays unless it decomposes, and on Si₃N₄ it doesn't stay. On W(110) H₂ removes a better-held molecule of the layer in very roughly 10^-2 s (C₅H₄N* + H₂ → pyridine + H*, +0.6 eV), which may only thin it, as it's crowded. What that leaves can differ from the calculated gap. On W(110) no rate is given for the layer's loss by heat.", "without the inhibitor": "By r²SCAN+rVV10, on W(110) the precursor binds by 3.5 eV and stays, and is assumed to be taken up at every collision, which is an upper limit, as any barrier on its way in is left out. On Si₃N₄ the precursor is taken up by reacting (N–H* + MoF₆ → N–MoF₅* + HF), at about 10^3 s⁻¹. Its calculated uptake is at least tenfold faster on W(110) by all 3 methods. It's over 1 s⁻¹ on both by all 3 methods."}}, "run_times": {"about": "Measured hours of all the calculations that this pair draws on, most of which other records share. A card is a GPU.", "programs": ["dft", "dft", "PET-MAD-S 1.6.0", "simple-dftd3 1.7"], "r²SCAN+rVV10": {"core_hours": 1795.53, "card_hours": 0.87}, "rev-vdW-DF2": {"core_hours": 191.62}, "optB88-vdW": {"core_hours": 175.12}, "HSE06-D3(BJ)": {"core_hours": 0.91, "card_hours": 0.06}, "ωB97M-V": {"core_hours": 0.1, "card_hours": 0.01}, "searches, and other runs": {"core_hours": 336.8, "card_hours": 0.17}}}